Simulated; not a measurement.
{"formula": "MgH2", "space_group": "P4_2/mnm", "property": "the band gap in LAK, TASK, mTASK or HLE17, semilocal stand-ins for a hybrid", "method": {"name": "a meta-GGA made for gaps, starting from the crystal as relaxed in r²SCAN", "program": "VASP 6.6.1", "settings": {"functional": "TASK"}, "run_in": "TASK", "in_general": "Each meta-GGA is self-consistent on the ground state's structure and magnetic order, without spin–orbit coupling. In our tests against measured gaps, mean errors for s–p semiconductors and wide-gap insulators were: TASK +0.1 and −0.5 eV, mTASK +0.4 and +0.5, LAK −0.2 and −2.4, HLE17 −0.3 and −1.7, and r²SCAN −0.6 and −2.5. All were low for oxides with empty d shells, and TASK averaged −0.7 in oxides and fluorides. VASP gives the levels, and our own scripts find the band edges. Any check in GPAW calls Libxc through a wrapper of our own for LAK and HLE17, and makes some of its PAW files afresh."}, "values": {"band_gap_in_TASK_in_eV": 6.0, "excess_of_the_least_direct_gap_over_the_band_gap_in_TASK_in_eV": 0.87}, "structure": {"cell": {"a": 4.484, "c": 2.997}, "sites": [["Mg", "2a", 0, 0, 0], ["H", "4f", 0.3047, 0.3047, 0]], "relaxed_in": "r²SCAN", "starting_structure": "a measured one from the Crystallography Open Database"}, "notes_on_the_results": {"notes": ["Band gap in TASK, by VASP, on the structure that r²SCAN gave: 6.00 eV, indirect, from a point near k = (0.14, 0.14, 0) to a point near k = (0.4, 0.4, 0.5). The least direct gap is 6.88 eV, at Γ. Here k is in the reciprocal axes of the conventional cell.", "Band gap in r²SCAN itself, by our DFT code in the ground state: 4.38 eV, indirect, from a point near k = (0.14, 0.14, 0.04) to a point near k = (0.4, 0.4, 0.5)."]}, "run_times": {"this_calculation": ["VASP, TASK ground state and band-edge search (6 atoms, 144 k-points): 60 s on 16 vCPUs (AMD EPYC)."]}}